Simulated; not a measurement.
{"formula": "La2Co4Ge3P", "space_group": "P4mm", "property": "orbital make-up of the electronic states", "method": {"name": "r²SCAN, with Löwdin's projections of the states", "program": "our DFT code", "known_error": "In our tests on 61 crystals, our DFT code and VASP agreed within 0.05 eV on a centre and 1 point on a share nine times in ten, but another choice of orbitals often changes a share by 10 to 60% of itself, and typically moves a centre by 0.1 eV, or by 0.3 for an early metal's d and 0.7 for a metal's p."}, "notes": ["Our DFT code projects the states on free atoms' orbitals, made orthogonal by Löwdin's method, and our own script averages over energy, so counts and shares are approximate.", "A shell's centre is the mean energy of the middle 80% of its filled states, over all its element's atoms, and its marks are the means around their 10% and 90% points. Its count includes its share of the bonds, so a formally empty shell has one too.", "Energies are from the Fermi level, and states are counted down to −12 eV, or −17 for La 5d, Ge 4s, Ge 4p and P 3p. A shell may have gaps between its marks, so its centre is a mean and needn't be a level. Weight in a distant band can pull a mark far out, and the centre too.", "Densities of states are of both spins, and are converged to about 5%, except beside narrow peaks and in dips. Those at the Fermi level are averaged over about 0.1 eV, so beside a steep edge they take in its tail.", "The rest of the states lies in shells that aren't named, such as most elements' outer s, or in no orbital, as between the atoms. Most metals' empty p shells aren't projected on, so their neighbours' counts and shares take in part of that weight.", "The d shell of La is wide enough to take in part of the neighbours' states, so its weight in the filled states and at the Fermi level can be too high.", "The f shell of La is empty in the free atom, so its count is mixed in from other states, and its weight in the filled states and at the Fermi level depends much on the projection.", "The remaining notes are on the crystal's structure and ground state.", "r²SCAN puts the magnetic metals Cr, Fe and Co too low in energy beside many of their compounds, so one that has been made can seem unstable, most of all where that element is among its competing phases.", "r²SCAN can give a metal moments that are too large, or that the real one lacks, and can choose the wrong order."], "caution": "The crystal's structure or ground state is in some doubt; see the notes after the results.", "structure": {"cell": {"a": 4.097, "c": 10.002}, "sites": [["La", "1a", 0, 0, 0], ["La", "1b", 0.5, 0.5, 0.4933], ["Co", "2c", 0.5, 0, 0.2367], ["Co", "2c", 0.5, 0, 0.7467], ["Ge", "1a", 0, 0, 0.356], ["Ge", "1a", 0, 0, 0.6347], ["Ge", "1b", 0.5, 0.5, 0.8555], ["P", "1b", 0.5, 0.5, 0.1436]], "relaxed_in": "r²SCAN", "starting_structure": "a calculated one, made by putting other elements into a structure from the Materials Project or the Crystallography Open Database and relaxing it with the learned potential PET-OMat"}, "values": {"filled_shells": {"La 5d": {"electrons_per_atom": 2.3, "centre_eV": -2.84, "lower_mark_eV": null, "upper_mark_eV": -0.4}, "La 4f": {"electrons_per_atom": 0.2, "centre_eV": -1.9, "lower_mark_eV": -5.5, "upper_mark_eV": -0.3}, "Co 3d": {"electrons_per_atom": 7.9, "centre_eV": -1.81, "lower_mark_eV": -3.7, "upper_mark_eV": -0.6}, "Ge 4s": {"electrons_per_atom": 1.4, "centre_eV": -9.07, "lower_mark_eV": -10.2, "upper_mark_eV": -5.6}, "Ge 4p": {"electrons_per_atom": 3.0, "centre_eV": -3.23, "lower_mark_eV": -6.1, "upper_mark_eV": -1.2}, "P 3p": {"electrons_per_atom": 3.7, "centre_eV": -4.34, "lower_mark_eV": -5.9, "upper_mark_eV": -1.8}}, "states_at_the_fermi_level_per_eV_per_atom": 0.59, "mean_states_per_eV_per_atom_in_ranges_from_the_fermi_level": {"−1.5 to 0 eV": 1.2, "−0.3 to 0 eV": 0.67, "0 to 0.3 eV": 0.53, "0 to 1.5 eV": 0.53}, "shares_at_the_fermi_level_percent": {"Co 3d": 49, "La 5d": 22, "Ge 4p": 15, "P 3p": 3, "La 4f": 3, "Ge 4s": 2, "the rest": 6}, "states_at_the_fermi_level_per_eV_per_atom_of_its_element": {"La 5d": 0.65, "La 4f": 0.079, "Co 3d": 0.73, "Ge 4s": 0.036, "Ge 4p": 0.3, "P 3p": 0.19}}, "ground_state": {"method": "r²SCAN", "program": "our DFT code", "energy_above_hull_meV_per_atom": 8, "magnetic_order": "ferromagnetic", "kind_of_order_is_decided_in_this_method": false}, "notes_on_the_results": {"notes": ["Part of La 5d lies far down, among the s bands, which pull its lower mark down to −8.6 eV, so that isn't given as a value.", "Within 1.5 eV of the Fermi level the density of states, per eV and atom and averaged over about 0.1 eV, is highest (1.72) at −1.00 eV. Within 1.5 eV of the Fermi level it is lowest (0.31) at +0.85 eV.", "The remaining notes are on the crystal's structure and ground state.", "The magnetic order is undecided, since the lowest states are too close to rank with confidence."]}, "run_times": {"this_property": ["Our DFT code, r²SCAN single point with density of states (10 atoms, 324 k-points, 1,792-point k-mesh for the density of states, spin-polarised): 86 s on 16 vCPUs (AMD EPYC)."]}}